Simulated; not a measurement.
{"formula": "Zr3Ti4", "space_group": "P6_3/m", "property": "orbital make-up of the electronic states", "method": {"name": "r²SCAN, with Löwdin's projections of the states", "program": "our DFT code", "known_error": "In our tests on 61 crystals, our DFT code and VASP agreed within 0.05 eV on a centre and 1 point on a share nine times in ten, but another choice of orbitals often changes a share by 10 to 60% of itself, and typically moves a centre by 0.1 eV, or by 0.3 for an early metal's d and 0.7 for a metal's p."}, "notes": ["Our DFT code projects the states on free atoms' orbitals, made orthogonal by Löwdin's method, and our own script averages over energy, so counts and shares are approximate.", "A shell's centre is the mean energy of the middle 80% of its filled states, over all its element's atoms, and its marks are the means around their 10% and 90% points. Its count includes its share of the bonds, so a formally empty shell has one too.", "Energies are from the Fermi level, and states are counted down to −17 eV. A shell may have gaps between its marks, so its centre is a mean and needn't be a level. Weight in a distant band can pull a mark far out, and the centre too.", "Densities of states are of both spins, and are converged to about 5%, except beside narrow peaks and in dips. Those at the Fermi level are averaged over about 0.1 eV, so beside a steep edge they take in its tail.", "The rest of the states lies in shells that aren't named, such as most elements' outer s, or in no orbital, as between the atoms. Most metals' empty p shells aren't projected on, so their neighbours' counts and shares take in part of that weight."], "structure": {"cell": {"a": 8.175, "c": 4.83}, "sites": [["Zr", "6h", 0.4611, 0.0955, 0.25], ["Ti", "2c", "1/3", "2/3", 0.25], ["Ti", "6h", 0.0474, 0.8239, 0.25]], "relaxed_in": "r²SCAN", "starting_structure": "a calculated one from the Open Quantum Materials Database"}, "values": {"filled_shells": {"Zr 4d": {"electrons_per_atom": 3.2, "centre_eV": -1.58, "lower_mark_eV": -2.9, "upper_mark_eV": -0.5}, "Ti 3d": {"electrons_per_atom": 2.8, "centre_eV": -1.32, "lower_mark_eV": -2.5, "upper_mark_eV": -0.4}}, "states_at_the_fermi_level_per_eV_per_atom": 1.1, "mean_states_per_eV_per_atom_in_ranges_from_the_fermi_level": {"−1.5 to 0 eV": 1.22, "−0.3 to 0 eV": 0.77, "0 to 0.3 eV": 1.38, "0 to 1.5 eV": 1.79}, "shares_at_the_fermi_level_percent": {"Ti 3d": 58, "Zr 4d": 33, "the rest": 9}, "states_at_the_fermi_level_per_eV_per_atom_of_its_element": {"Zr 4d": 0.85, "Ti 3d": 1.11}}, "ground_state": {"method": "r²SCAN", "program": "our DFT code", "energy_above_hull_meV_per_atom": 50, "magnetic_order": "none"}, "notes_on_the_results": {"notes": ["Within 1.5 eV of the Fermi level the density of states, per eV and atom and averaged over about 0.1 eV, is highest (2.16) at +1.20 eV. Within 1.5 eV of the Fermi level it is lowest (0.67) at −0.20 eV."]}, "run_times": {"this_property": ["Our DFT code, r²SCAN single point with density of states (14 atoms, 200 k-points, 1,400-point k-mesh for the density of states): 32 s on 16 vCPUs (AMD EPYC)."]}}